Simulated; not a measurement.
{"formula": "Y4C7", "space_group": "P2_1/c", "property": "phonon-limited electrical resistivity", "method": {"name": "An attempt at harmonic phonons and their coupling to the electrons by linear response in PBEsol, without spin–orbit coupling, and then at the Boltzmann equation, whose result our own script scales to the converged plasma energy", "program": "dft", "known_error": "In our tests on 16 compounds, which were without spin–orbit coupling, it gave 0.45 to 1.6 times the measured resistivities, and typically 0.75 times. Those runs had passed the checks that this one failed."}, "notes": ["It's in PBEsol since the DFT code's linear response in r²SCAN could have outlasted the time that we give a run."], "caution": "Some of these results are doubtful; see the notes after them.", "structure": {"cell": {"a": 3.712, "b": 13.71, "c": 6.471, "beta": 104.61}, "sites": [["Y", "4e", 0.0542, 0.1632, 0.1605], ["Y", "4e", 0.3675, 0.0553, 0.7397], ["C", "2a", 0, 0, 0], ["C", "4e", 0.2667, 0.6049, 0.0495], ["C", "4e", 0.3805, 0.6964, 0.0472], ["C", "4e", 0.4674, 0.2162, 0.9237]], "relaxed_in": "r²SCAN", "starting_structure": "a calculated one from the Materials Project"}, "values": {"resistivity_300K_microohm_cm": null}, "ground_state": {"method": "r²SCAN", "program": "dft", "energy_above_hull_meV_per_atom": 0, "magnetic_order": "none"}, "notes_on_the_results": {"notes": ["No value is given. It is a semimetal or a poor metal, with a plasma energy of 1.0 eV in PBEsol, whose few carriers depend too much on the functional and the mesh.", "Its Fermi surface has features that are too fine for the mesh. The run's numbers follow all the same. They may be far off.", "The DFT code relaxed the crystal again in PBEsol, where its volume is 2.9% smaller. Linear response gave its harmonic phonons and their coupling to the electrons, on a mesh that stands for a supercell 11 Å wide. The electrons' smearing of 0.4 eV, with which the phonons were calculated, can hide a weak charge-density wave. For the sums over the Fermi surface, the phonons and their coupling were interpolated onto a much denser mesh.", "By the Boltzmann equation, phonons give a perfect crystal 123 μΩ cm at 300 K, as the inverse of its mean conductivity. Its principal values are 69.1 along b, 113 at 49° to a and 950 at 34° to c.", "Carriers, in PBEsol: a plasma energy of 0.99 eV, 0.03 states per eV per atom at the Fermi level, and a root mean square speed of 0.41 × 10⁶ m/s. The plasma energy is a root mean square over directions. Its principal values are 0.332 at 34° to c, 0.960 at 48° to a and 1.39 along b.", "Scattering: λ = 0.10, and λ_tr = 0.12 with each collision counted by how much it turns the current. Half of λ_tr comes from phonons under 32.5 meV. The lifetime, by Drude's formula, is 40.2 fs.", "In μΩ cm, the resistivity is 1207 λ_tr over the square of the plasma energy in eV, times 0.85 for how fully 300 K excites the phonons, and times 0.97 for the rest: the current favours the states that scatter least, and the bands change within kT of the Fermi level. With only the temperature and the phonons' excitation changed, as in Ziman's formula, it rises by 0.424% per K at 300 K, and falls to 11 μΩ cm at 77 K, where that formula errs high. Half of the resistivity at 77 K comes from phonons under 15.6 meV.", "The mean free path, weighted by the current, is 17.4 nm. A square wire 8 nm wide along b, the best of three directions at right angles, would have 122 μΩ cm, if its walls scatter every electron diffusely. That isn't converged, so it isn't among the values.", "By Drude's formula, the resistivity is scaled from the plasma energy on the Fermi surface's mesh to the converged one. The mean free path isn't scaled, and its change with the mesh isn't given. With an eighth of the points on the mesh for the Fermi surface, the resistivity comes out 38% lower, and changes by up to 49% along single directions, and the wire's differs by 82%. That is usually mostly the coarser mesh's own error, and no error bar. The full mesh's density of states is within 3% of the converged one. The phonons' own mesh wasn't refined. At q = (0, 0.5, 0), q = (0, 0.5, 0.5), q = (0.5, 0, 0), q = (0.5, 0, −0.5), q = (0.5, 0.5, 0) and q = (0.5, 0.5, −0.5) in the reciprocal axes of the cell that is given, where a distortion would double the primitive cell, the phonons are merely interpolated, so an instability there could be missed.", "The remaining notes are on the crystal's structure and ground state.", "The ground state's bands, in r²SCAN, touch or overlap only slightly, and that functional can close a real gap."]}, "run_times": {"this_property": ["PBEsol single point (22 atoms, 30 k-points): 9 s on 4 vCPUs (AMD EPYC).", "PBEsol single point (22 atoms, 288 k-points): 14 s on 16 vCPUs (AMD EPYC).", "PBEsol relaxation (22 atoms, 120 k-points, 7 steps): 18 s on 16 vCPUs (AMD EPYC).", "PBEsol DFPT electron–phonon coupling with its ground state, Boltzmann resistivity and Eliashberg equations (22 atoms, 162 k-points, 6-point q-mesh, 3,072-point fine k- and q-mesh): 5.2 h on 60 vCPUs (Intel Xeon).", "Together these used 313 vCPU-hours."]}}